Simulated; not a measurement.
{"formula": "SrGdAgS3", "space_group": "C2/m", "property": "relaxed structure and formation energy", "method": {"name": "r²SCAN", "program": "dft", "known_error": "On compounds other than oxides and halides in our tests, it missed measured formation enthalpies by 0.06 eV per atom and volumes by 1.6% on average. Its competing phases and elements may have used any of our builds. Put on one zero, their energies agreed within 0.13 meV per atom in nine of ten, but about one magnetic run in fifty ended in another state."}, "notes": ["A learned potential took the relaxation's first steps, and DFT finished it. No distortion of lower symmetry was looked for, except any that an order of spins or orbitals brings, so the crystal may be unstable against one.", "The hull is built from a list of measured and predicted phases of these elements, in the same method. Most of those were relaxed by a learned potential and then loosely by DFT, which in a few left the potential's cell as it was.", "In our tests the cohesive energies of 22 transition metals missed by 0.4 eV per atom on average, and a compound carries its elements' errors in proportion.", "A label such as S1 counts that element's sites, in the structure's order.", "Our list of phases has no other structure of this formula, so none was compared.", "The gap in r²SCAN is typically 20 to 30% too narrow, by our tests.", "r²SCAN can choose the wrong magnetic order, or give one to a crystal that really has none."], "values": {"formation_energy_eV_per_atom": -1.852, "energy_above_hull_meV_per_atom": 0, "cohesive_energy_eV_per_atom": 4.78, "band_gap_eV": 1.2, "gap_is_direct": false, "least_direct_gap_eV": 1.23, "density_g_per_cm3": 5.26, "volume_Å3_per_atom": 23.62, "magnetic_order": "antiferromagnetic", "kind_of_order_is_decided_in_this_method": true, "net_moment_μB_per_formula_unit": 0.0, "dimensions_of_bonding": 3, "is_polar": false, "nearest_neighbours_Å": {"Ag–S": 2.53, "Gd–S": 2.77, "Sr–S": 3.01}, "neighbours": {"Ag": "5 S (4 at 2.53 to 2.70 and 1 at 3.27 Å) [distorted AgS₅ trigonal bipyramid]", "Sr": "7 S at 3.01 to 3.18 Å", "Gd": "6 S (2 at 2.77, 2 at 2.78 and 2 at 2.79 Å) [GdS₆ octahedron, angles 84 to 96°]", "S1": "2 Ag at 2.53 Å (180° apart) and 4 Sr at 3.01 Å", "S2": "4 Ag at 2.64 Å and 2 Gd at 2.78 Å", "S3": "3 Gd (1 at 2.78 and 2 at 2.79 Å), 2 Sr at 3.09 Å and 1 Ag at 3.27 Å", "S4": "1 Ag at 2.70 Å, 2 Gd at 2.77 Å and 3 Sr (2 at 3.13 and 1 at 3.18 Å)"}, "shortest_distances_of_other_pairs_Å": {"Ag–Ag": 3.44, "Ag–Gd": 3.54, "Ag–Sr": 3.75, "Sr–Sr": 4.0, "Gd–Gd": 4.0}, "lowest_mixture_of_other_formulas": [{"formula": "SrGd2S4", "space_group": "Pnma", "share_of_atoms": 0.583, "formation_energy_eV_per_atom": -2.411, "structure_is_by_analogy": true}, {"formula": "Ag2S", "space_group": "Cmcm", "share_of_atoms": 0.25, "formation_energy_eV_per_atom": -0.125, "structure_is_from": "the Materials Project"}, {"formula": "SrS", "space_group": "Fm-3m", "share_of_atoms": 0.167, "formation_energy_eV_per_atom": -2.464, "structure_is_from": "the Materials Project"}], "energy_above_that_mixture_meV_per_atom": -4}, "structure": {"cell": {"a": 17.426, "b": 3.998, "c": 8.376, "beta": 103.72}, "sites": [["Ag", "4i", 0.021, 0, 0.7112], ["Sr", "4i", 0.3673, 0, 0.9294], ["Gd", "4i", 0.3356, 0, 0.4124], ["S", "2a", 0, 0, 0], ["S", "2d", 0, 0.5, 0.5], ["S", "4i", 0.172, 0, 0.3599], ["S", "4i", 0.1797, 0, 0.8221]], "relaxed_in": "r²SCAN", "before_relaxation": {"source": "a calculated one from the Open Quantum Materials Database", "space_group": "C2/m", "cell": {"a": 17.446, "b": 3.998, "c": 8.394, "beta": 103.43}, "sites": [["Ag", "4i", 0.0235, 0, 0.7118], ["Sr", "4i", 0.3675, 0, 0.927], ["Gd", "4i", 0.3353, 0, 0.4109], ["S", "2a", 0, 0, 0], ["S", "2d", 0, 0.5, 0.5], ["S", "4i", 0.1719, 0, 0.3609], ["S", "4i", 0.1808, 0, 0.8242]]}}, "notes_on_the_results": {"notes": ["Through its 5 S, Ag shares edges with 1 Ag, 4 Sr and 4 Gd, and corners with 5 Ag (Ag–S–Ag 99 to 180°), 1 Sr and 1 Gd. Through its 7 S, Sr shares faces with 2 Sr, edges with 4 Ag, 3 Sr and 4 Gd, and corners with 1 Ag, 2 Sr and 4 Gd. Through its 6 S, Gd shares edges with 4 Ag, 4 Sr and 4 Gd, and corners with 1 Ag, 4 Sr and 1 Gd (Gd–S–Gd 180°).", "The formation energy is relative to fcc Ag, fcc Sr (ferromagnetic in r²SCAN, unlike the real metal; the moments lower that metal by about 8 meV per Sr atom), ferromagnetic hcp Gd and orthorhombic S₈.", "The band gap is indirect, from Γ to the zone-boundary point k = (1, 0, 0). The least direct gap lies at the zone-boundary point k = (1, 0, 0). Here k is in the reciprocal axes of the conventional cell."]}, "run_times": {"relaxation_and_ground_state": ["The learned potential PET-OMat, first guess at the structure, which DFT may not use (12 atoms): 10 s on 4 vCPUs (AMD EPYC).", "r²SCAN single point, 4 runs (12 atoms, spin-polarised): from 16 s (36 k-points) to 29 s (36 k-points, light settings) on 4 vCPUs (Intel Xeon), summing to 95 s.", "r²SCAN single point, 10 runs (spin-polarised): from 8 s (24 atoms, 24 k-points, light settings) to 20 s (12 atoms, 160 k-points) on 16 vCPUs, summing to 2.4 min.", "r²SCAN relaxation (12 atoms, 36 k-points, spin-polarised, 5 steps): 8 s on 16 vCPUs (AMD EPYC).", "r²SCAN single point with band energies, 2 runs (12 atoms, 160 k-points, spin-polarised): 17 s (bands at 60 k-points) and 40 s (bands at 11 k-points) on 16 vCPUs.", "Together these used 63 vCPU-minutes."]}}